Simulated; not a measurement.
{"material": "GdB₆ on β-Ga₂O₃(001)", "family": "contacts to zinc oxide and gallium oxide", "design": {"semiconductor": "beta-Ga2O3", "face": "(001)", "contact": "GdB6"}, "name": "GdB₆ on β-Ga₂O₃(001)", "semiconductor": "beta-Ga2O3", "semiconductor_face": "(001)", "contact": "GdB6", "contact_structure": "relaxed from COD 1009053", "contact_space_group": "Pm-3m", "spin": "none, so any magnetic order is left out", "terminating_element": null, "segregated_element": null, "method": "Periodic cells of alternating semiconductor and contact, each with two interfaces and its own orientation of the contact, which takes the strain. The learned potential PET-MAD chose each cell's endings and arrangement. The DFT code then relaxed all but the semiconductor's middle in r²SCAN (PAW, 480 eV). That build's own runs of the bulk crystals set its energies and levels against tables of the crystals' lattices, energies of formation and HSE06 band edges. A barrier joins r²SCAN's Fermi level to the bulk's HSE06 band edges through the electrostatic potential in that middle. It and the interface energy are means of the cell's two interfaces. The interface energy is against the bulk semiconductor and the strained contact, whose strain energy is the learned potential's, at the chemical potentials given, which are in the middle of any range that is left free, and against the pure element for any added atoms. That with no reservoir has each cell at the potentials that favour it least, of those that the two crystals allow. A relaxation has settled once its forces are under 0.12 eV/Å and the next step promises under 0.03 eV, or once they are under 0.35 eV/Å and two steps have gained under 0.03 eV.", "check_against_measurements": {"summary": "This method failed its comparison with measurements on such contacts. Against published electron barriers of 28 contacts on ZnO and β-Ga₂O₃, it was 0.57 eV off (root mean square), and 0.28 eV too low on average. The difference between two contacts was 0.75 eV off, which is worse than the 0.25 eV of predicting none, as it makes barriers vary with the metal far more than measured ones do. Compounds and interface energies are unchecked. That comparison came before the search was made to favour stoichiometric faces, and a rerun of most of its cases was still worse than predicting none. The calculated gaps of ZnO and β-Ga₂O₃ are only 2.50 and 4.19 eV, against a measured 3.35 (as quoted in Allen's thesis, University of Canterbury, 2008) and 4.88 (as quoted by Mock et al., Physical Review B 96, 245205, 2017), so hole barriers are probably too low. So these values are this method's, and aren't known to be a real contact's.", "properties": {}}, "notes": ["the 4f electrons of Gd are held in the core, as for a trivalent atom", "every interface is clean and at 0 K; the search lets the outer 3 to 4 Å of each crystal mix, which for a reactive metal can take up most or all of the contact, as that may be only 11 Å thick", "the search is short and can miss the lowest arrangement, and the barriers have no image lowering or band bending", "the k-mesh is shifted to leave out the zone's centre, so states at a band's very edge aren't sampled; a negative barrier means that the Fermi level lies in the band, and its size is rough", "the learned potential was given Y in place of Gd", "in choosing the cells, any more or less O than a stoichiometric face has was priced at whichever end of the semiconductor's range of chemical potentials favours it least"], "caution": "Some of these results are doubtful; see the notes after them.", "electron_barrier_eV": -0.11, "hole_barrier_eV": 4.29, "hse06_band_gap_eV": 4.19, "interface_energy_J_per_m2": -0.93, "interface_energy_with_no_reservoir_J_per_m2": 1.12, "values_are": "means over the cells", "cells_without_a_result": 0, "barrier_standard_error_eV": 0.19, "barrier_standard_error_is": "from the 0.27 eV by which such a contact's cells usually scatter", "chemical_potentials_against_the_elements_eV": {"Ga": -2.61, "O": -1.74, "Gd": -1.72, "B": -0.29}, "cells": [{"contact_face": "(110)", "contact_strains_percent": [4.9, -0.2], "area_angstrom2": 74.5, "formula": "B82Ga64Gd16O104", "electron_barrier_eV": -0.12, "hole_barrier_eV": 4.31, "interface_energy_J_per_m2": -0.47, "rough_electron_barriers_at_the_semiconductors_upper_and_lower_faces_from_the_field_in_its_middle_eV": [-0.04, -0.21], "k_mesh": [4, 2, 1], "largest_force_eV_per_angstrom": 0.106, "relaxation_settled": true, "thickest_mixed_layer_angstrom": 1.3, "contact_atoms": 98, "contact_atoms_over_3.6_angstrom_from_the_semiconductors": 59, "structure_from_the_learned_potential": {"lattice_angstrom": [[-6.077, 0.0, 0.0], [0.0, -12.256, 0.0], [-1.0, 1.137, 38.348]], "species": ["B", "B", "B", "B", "B", "B", "B", "B", "B", "B", "B", "B", "B", "B", "Gd", "B", "B", "B", "B", "B", "B", "B", "B", "B", "Gd", "O", "B", "O", "Gd", "O", "O", "O", "Gd", "O", "Ga", "O", "O", "O", "Ga", "Ga", "O", "Ga", "Ga", "O", "O", "Ga", "Ga", "Ga", "O", "O", "O", "O", "O", "O", "O", "O", "Ga", "Ga", "Ga", "Ga", "O", "O", "O", "O", "Ga", "Ga", "Ga", "Ga", "O", "O", "O", "O", "O", "O", "O", "O", "Ga", "Ga", "Ga", "Ga", "O", "O", "O", "O", "Ga", "Ga", "Ga", "Ga", "O", "O", "O", "O", "O", "O", "O", "O", "Ga", "Ga", "Ga", "Ga", "O", "O", "O", "O", "Ga", "Ga", "Ga", "Ga", "O", "O", "O", "O", "O", "O", "O", "O", "Ga", "Ga", "Ga", "Ga", "O", "O", "O", "O", "Ga", "Ga", "Ga", "Ga", "O", "O", "O", "O", "O", "O", "O", "O", "Ga", "Ga", "Ga", "Ga", "O", "O", "O", "O", "Ga", "Ga", "Ga", "Ga", "O", "O", "O", "O", "O", "O", "O", "O", "Ga", "Ga", "Ga", "Ga", "O", "O", "O", "O", "Ga", "Ga", "Ga", "Ga", "O", "O", "O", "O", "O", "O", "O", "O", "Ga", "Ga", "Ga", "Ga", "O", "Ga", "Ga", "O", "O", "O", "Ga", "Ga", "O", "O", "O", "O", "B", "O", "O", "O", "B", "O", "Gd", "Gd", "B", "Gd", "B", "B", "B", "B", "B", "B", "B", "B", "B", "B", "B", "B", "B", "B", "B", "B", "Gd", "B", "B", "Gd", "B", "Gd", "B", "B", "B", "B", "B", "B", "B", "B", "B", "B", "B", "B", "B", "B", "B", "Gd", "Gd", "Gd", "B", "B", "B", "B", "B", "B", "B", "B", "B", "B", "B", "B", "B", "B", "B", "B", "B", "B", "Gd", "Gd", "Gd", "B", "B", "B"], "cartesian_positions_angstrom": [[-1.727, -5.686, -16.317], [-1.735, -9.887, -16.208], [-3.565, -1.632, -16.054], [-1.792, -1.631, -15.943], [-3.48, -5.796, -16.076], [-3.487, -9.795, -16.012], [-0.384, -5.632, -15.37], [-0.428, -9.97, -15.197], [-4.785, -1.634, -14.938], [-4.745, -5.814, -14.989], [-4.776, -9.78, -14.902], [-0.52, -1.616, -14.772], [-5.958, -8.584, -14.358], [-5.964, -6.967, -14.392], [-2.942, -3.626, -14.261], [-5.646, -4.527, -14.28], [-5.63, -2.91, -14.085], [-5.702, -11.022, -14.006], [-5.57, -0.437, -13.926], [-0.764, -5.651, -13.711], [-0.813, -9.812, -13.522], [-4.653, -1.766, -13.192], [-5.244, -9.542, -13.177], [-5.193, -5.939, -13.246], [-3.012, -7.563, -13.063], [-1.979, -5.292, -13.062], [-0.27, -1.712, -12.987], [-2.059, -9.751, -12.927], [-3.438, -11.428, -12.387], [-3.566, -2.01, -12.312], [-4.415, -9.169, -12.082], [-4.529, -6.132, -12.063], [-0.219, -4.212, -11.674], [-2.045, -7.563, -11.192], [-0.923, -1.448, -11.028], [-1.888, -12.124, -10.847], [-4.665, -11.97, -10.692], [-1.778, -3.111, -10.639], [-3.49, -2.592, -10.398], [-4.672, -8.918, -10.242], [-4.668, -3.98, -10.212], [-1.688, -8.92, -10.045], [-1.459, -6.09, -9.914], [-0.15, -9.865, -9.984], [-3.173, -9.933, -9.865], [-6.081, -11.678, -9.425], [-3.173, -11.811, -9.409], [-4.625, -5.542, -9.203], [-4.647, -7.459, -9.137], [-0.258, -1.295, -9.162], [-3.278, -1.451, -8.917], [-1.531, -7.634, -8.683], [-1.602, -11.597, -8.145], [-3.074, -5.539, -8.144], [-4.636, -11.619, -8.041], [-5.999, -5.544, -7.956], [-1.509, -1.319, -7.562], [-0.04, -7.385, -7.363], [-2.993, -7.366, -7.359], [-4.539, -1.297, -7.386], [-1.537, -3.218, -7.312], [-4.569, -3.213, -7.273], [-0.024, -9.307, -7.168], [-3.057, -9.288, -7.148], [-3.04, -4.161, -6.84], [-0.024, -4.118, -6.788], [-1.549, -10.294, -6.794], [-4.576, -10.246, -6.759], [-4.547, -7.13, -6.298], [-2.998, -0.984, -6.313], [-1.522, -6.983, -6.219], [-0.02, -1.026, -6.34], [-4.561, -10.792, -5.036], [-3.043, -4.618, -5.077], [-1.52, -10.781, -5.05], [-0.004, -4.606, -5.043], [-4.557, -7.505, -4.484], [-3.038, -1.377, -4.484], [-1.519, -7.505, -4.484], [0.0, -1.377, -4.484], [-4.557, -2.371, -4.196], [-3.038, -8.498, -4.196], [-1.519, -2.371, -4.196], [0.0, -8.498, -4.196], [-4.557, -4.28, -3.866], [-3.038, -10.408, -3.866], [-1.519, -4.28, -3.866], [0.0, -10.408, -3.866], [-4.557, -6.171, -3.178], [-3.038, -0.043, -3.178], [-1.519, -6.171, -3.178], [0.0, -0.043, -3.178], [-4.557, -10.242, -2.462], [-3.038, -4.115, -2.462], [-1.519, -10.242, -2.462], [0.0, -4.115, -2.462], [-4.557, -12.133, -1.775], [-3.038, -6.005, -1.775], [-1.519, -12.133, -1.775], [0.0, -6.005, -1.775], [-4.557, -1.787, -1.445], [-3.038, -7.915, -1.445], [-1.519, -1.787, -1.445], [0.0, -7.915, -1.445], [-4.557, -8.908, -1.156], [-3.038, -2.78, -1.156], [-1.519, -8.908, -1.156], [0.0, -2.78, -1.156], [-4.557, -5.652, -0.616], [-3.038, -11.78, -0.616], [-1.519, -5.652, -0.616], [0.0, -11.78, -0.616], [-4.557, -9.376, 0.616], [-3.038, -3.248, 0.616], [-1.519, -9.376, 0.616], [0.0, -3.248, 0.616], [-4.557, -6.119, 1.156], [-3.038, -12.247, 1.156], [-1.519, -6.119, 1.156], [0.0, -12.247, 1.156], [-4.557, -0.985, 1.445], [-3.038, -7.113, 1.445], [-1.519, -0.985, 1.445], [0.0, -7.113, 1.445], [-4.557, -2.894, 1.775], [-3.038, -9.022, 1.775], [-1.519, -2.894, 1.775], [0.0, -9.022, 1.775], [-4.557, -4.785, 2.462], [-3.038, -10.913, 2.462], [-1.519, -4.785, 2.462], [0.0, -10.913, 2.462], [-4.557, -8.857, 3.178], [-3.038, -2.729, 3.178], [-1.519, -8.857, 3.178], [0.0, -2.729, 3.178], [-4.557, -10.747, 3.866], [-3.038, -4.619, 3.866], [-1.519, -10.747, 3.866], [0.0, -4.619, 3.866], [-4.557, -0.401, 4.196], [-3.038, -6.529, 4.196], [-1.519, -0.401, 4.196], [0.0, -6.529, 4.196], [-4.557, -7.522, 4.484], [-3.038, -1.394, 4.484], [-1.519, -7.522, 4.484], [0.0, -1.394, 4.484], [-4.556, -4.259, 5.045], [-3.037, -10.375, 5.061], [-1.522, -4.254, 5.052], [0.001, -10.375, 5.064], [-4.563, -7.993, 6.286], [-3.025, -1.822, 6.282], [-1.532, -8.003, 6.28], [0.003, -1.844, 6.273], [-4.561, -4.739, 6.782], [-1.522, -4.712, 6.798], [-3.03, -10.83, 6.816], [-6.072, -10.81, 6.828], [-0.01, -5.718, 7.184], [-1.51, -11.792, 7.215], [-4.553, -11.786, 7.209], [-3.037, -5.697, 7.233], [-4.547, -1.45, 7.378], [-1.508, -1.457, 7.399], [-3.047, -7.635, 7.408], [-0.014, -7.656, 7.406], [-4.524, -3.391, 8.091], [-1.526, -3.386, 8.146], [-3.058, -9.53, 8.218], [-0.015, -9.517, 8.226], [-6.041, -1.291, 8.785], [-3.043, -1.282, 8.84], [-1.553, -7.472, 8.833], [-4.551, -7.444, 8.849], [-5.981, -3.151, 9.435], [-3.02, -3.169, 9.483], [-4.557, -9.331, 9.585], [-1.603, -9.353, 9.612], [-0.001, -5.019, 9.885], [-1.495, -6.029, 9.949], [-4.571, -6.015, 9.998], [-1.56, -11.236, 10.087], [-4.642, -11.198, 10.116], [-3.017, -5.09, 10.124], [-3.105, -0.011, 10.177], [-0.05, -0.026, 10.15], [-1.473, -2.721, 10.615], [-4.471, -2.955, 10.669], [-0.038, -8.834, 10.754], [-3.107, -9.047, 10.905], [-0.04, -7.657, 11.447], [-1.229, -6.948, 11.609], [-0.081, -1.121, 11.652], [-4.932, -6.946, 11.655], [-0.865, -2.245, 11.763], [-3.314, -0.511, 11.927], [-3.056, -7.662, 12.623], [-4.31, -2.323, 12.72], [-0.754, -3.277, 13.073], [-3.599, -11.032, 13.228], [-0.618, -10.898, 13.674], [-5.902, -9.352, 13.882], [-1.408, -9.372, 13.94], [-5.98, -4.306, 13.975], [-1.513, -4.376, 13.958], [-5.921, -0.109, 14.116], [-1.403, -0.076, 14.165], [-4.559, -8.89, 14.8], [-2.877, -4.665, 14.787], [-4.616, -4.616, 14.845], [-2.755, -8.929, 14.872], [-4.56, -0.517, 14.969], [-2.778, -0.508, 14.989], [-3.679, -7.563, 15.579], [-3.721, -5.905, 15.631], [-3.677, -1.797, 15.796], [-0.724, -2.216, 15.713], [-3.703, -3.44, 15.74], [-3.702, -9.987, 15.902], [-0.607, -6.323, 15.773], [-3.691, -11.599, 15.955], [-0.411, -10.69, 16.165], [-2.792, -8.705, 16.601], [-2.795, -0.571, 16.741], [-2.815, -4.676, 16.544], [-4.572, -8.67, 16.61], [-4.576, -0.599, 16.731], [-4.57, -4.678, 16.624], [-1.536, -8.665, 17.683], [-1.538, -0.509, 17.822], [-1.552, -4.584, 17.61], [-5.837, -8.61, 17.73], [-5.838, -0.542, 17.796], [-5.851, -4.598, 17.706], [-0.706, -7.429, 18.578], [-0.618, -11.533, 18.698], [-0.691, -3.365, 18.544], [-3.346, -10.769, 18.686], [-3.417, -2.542, 18.576], [-3.436, -6.672, 18.525], [-0.645, -9.88, 18.653], [-0.651, -1.742, 18.653], [-0.724, -5.806, 18.559], [-5.895, -8.626, 19.479], [-5.786, -0.529, 19.506], [-5.96, -4.598, 19.45], [-1.602, -8.665, 19.419], [-1.484, -0.518, 19.578], [-1.65, -4.571, 19.342], [-4.636, -8.669, 20.547], [-4.508, -0.517, 20.549], [-4.683, -4.595, 20.506], [-2.889, -8.696, 20.44], [-2.728, -0.517, 20.656], [-2.944, -4.571, 20.35], [-3.654, -7.463, 21.364], [-3.666, -11.543, 21.448], [-3.751, -3.369, 21.328], [-0.3, -10.722, 21.622], [-0.367, -2.477, 21.425], [-0.331, -6.707, 21.465], [-3.727, -9.91, 21.376], [-3.67, -1.742, 21.44], [-3.664, -5.821, 21.3]]}, "structure_relaxed_in_r2scan": {"lattice_angstrom": [[-6.077, 0.0, 0.0], [0.0, -12.256, 0.0], [-1.07, 1.151, 38.386]], "species": ["B", "B", "B", "B", "B", "B", "B", "B", "B", "B", "B", "B", "B", "B", "Gd", "B", "B", "B", "B", "B", "B", "B", "B", "B", "Gd", "O", "B", "O", "Gd", "O", "O", "O", "Gd", "O", "Ga", "O", "O", "O", "Ga", "Ga", "O", "Ga", "Ga", "O", "O", "Ga", "Ga", "Ga", "O", "O", "O", "O", "O", "O", "O", "O", "Ga", "Ga", "Ga", "Ga", "O", "O", "O", "O", "Ga", "Ga", "Ga", "Ga", "O", "O", "O", "O", "O", "O", "O", "O", "Ga", "Ga", "Ga", "Ga", "O", "O", "O", "O", "Ga", "Ga", "Ga", "Ga", "O", "O", "O", "O", "O", "O", "O", "O", "Ga", "Ga", "Ga", "Ga", "O", "O", "O", "O", "Ga", "Ga", "Ga", "Ga", "O", "O", "O", "O", "O", "O", "O", "O", "Ga", "Ga", "Ga", "Ga", "O", "O", "O", "O", "Ga", "Ga", "Ga", "Ga", "O", "O", "O", "O", "O", "O", "O", "O", "Ga", "Ga", "Ga", "Ga", "O", "O", "O", "O", "Ga", "Ga", "Ga", "Ga", "O", "O", "O", "O", "O", "O", "O", "O", "Ga", "Ga", "Ga", "Ga", "O", "O", "O", "O", "Ga", "Ga", "Ga", "Ga", "O", "O", "O", "O", "O", "O", "O", "O", "Ga", "Ga", "Ga", "Ga", "O", "Ga", "Ga", "O", "O", "O", "Ga", "Ga", "O", "O", "O", "O", "B", "O", "O", "O", "B", "O", "Gd", "Gd", "B", "Gd", "B", "B", "B", "B", "B", "B", "B", "B", "B", "B", "B", "B", "B", "B", "B", "B", "Gd", "B", "B", "Gd", "B", "Gd", "B", "B", "B", "B", "B", "B", "B", "B", "B", "B", "B", "B", "B", "B", "B", "Gd", "Gd", "Gd", "B", "B", "B", "B", "B", "B", "B", "B", "B", "B", "B", "B", "B", "B", "B", "B", "B", "B", "Gd", "Gd", "Gd", "B", "B", "B"], "cartesian_positions_angstrom": [[-1.672, -5.692, -16.267], [-1.68, -9.916, -16.146], [-3.517, -1.64, -16.052], [-1.734, -1.632, -15.949], [-3.428, -5.794, -16.072], [-3.434, -9.802, -15.959], [-0.337, -5.644, -15.317], [-0.368, -9.998, -15.136], [-4.742, -1.653, -14.909], [-4.707, -5.806, -14.985], [-4.73, -9.795, -14.864], [-0.469, -1.62, -14.763], [-5.902, -8.607, -14.32], [-5.9, -6.988, -14.372], [-2.762, -3.672, -14.392], [-5.614, -4.544, -14.248], [-5.592, -2.914, -14.053], [-5.659, -11.034, -13.956], [-5.547, -0.444, -13.893], [-0.708, -5.709, -13.686], [-0.751, -9.824, -13.475], [-4.628, -1.758, -13.165], [-5.176, -9.552, -13.137], [-5.131, -5.965, -13.24], [-2.95, -7.615, -13.137], [-1.91, -5.43, -13.011], [-0.237, -1.719, -12.975], [-1.969, -9.774, -12.816], [-3.381, -11.525, -12.465], [-3.544, -1.887, -12.253], [-4.348, -9.191, -12.042], [-4.501, -6.139, -12.04], [-0.192, -4.254, -11.662], [-2.106, -7.535, -11.125], [-0.886, -1.483, -10.998], [-1.754, -12.098, -10.749], [-4.604, -11.948, -10.67], [-1.77, -3.095, -10.582], [-3.48, -2.556, -10.395], [-4.612, -8.921, -10.228], [-4.641, -3.947, -10.165], [-1.651, -8.927, -10.073], [-1.5, -6.101, -9.884], [-0.104, -9.84, -9.939], [-3.13, -9.911, -9.758], [-6.092, -11.681, -9.475], [-3.148, -11.787, -9.395], [-4.632, -5.556, -9.234], [-4.612, -7.484, -9.06], [-0.188, -1.302, -9.073], [-3.238, -1.431, -8.883], [-1.501, -7.645, -8.658], [-1.593, -11.592, -8.101], [-3.068, -5.538, -8.153], [-4.634, -11.602, -8.031], [-5.978, -5.536, -7.938], [-1.515, -1.298, -7.547], [-0.028, -7.376, -7.361], [-2.992, -7.37, -7.375], [-4.565, -1.272, -7.419], [-1.536, -3.198, -7.249], [-4.564, -3.189, -7.213], [-0.012, -9.293, -7.086], [-3.051, -9.277, -7.058], [-3.04, -4.164, -6.851], [-0.018, -4.114, -6.791], [-1.538, -10.285, -6.785], [-4.568, -10.255, -6.756], [-4.537, -7.106, -6.275], [-3.021, -0.968, -6.294], [-1.524, -6.968, -6.205], [-0.022, -1.004, -6.309], [-4.56, -10.781, -5.01], [-3.042, -4.602, -5.059], [-1.518, -10.77, -5.022], [-0.003, -4.594, -5.023], [-4.557, -7.505, -4.484], [-3.038, -1.377, -4.484], [-1.519, -7.505, -4.484], [0.0, -1.377, -4.484], [-4.557, -2.371, -4.196], [-3.038, -8.498, -4.196], [-1.519, -2.371, -4.196], [0.0, -8.498, -4.196], [-4.557, -4.28, -3.866], [-3.038, -10.408, -3.866], [-1.519, -4.28, -3.866], [0.0, -10.408, -3.866], [-4.557, -6.171, -3.178], [-3.038, -0.043, -3.178], [-1.519, -6.171, -3.178], [0.0, -0.043, -3.178], [-4.557, -10.242, -2.462], [-3.038, -4.115, -2.462], [-1.519, -10.242, -2.462], [0.0, -4.115, -2.462], [-4.557, -12.133, -1.775], [-3.038, -6.005, -1.775], [-1.519, -12.133, -1.775], [0.0, -6.005, -1.775], [-4.557, -1.787, -1.445], [-3.038, -7.915, -1.445], [-1.519, -1.787, -1.445], [0.0, -7.915, -1.445], [-4.557, -8.908, -1.156], [-3.038, -2.78, -1.156], [-1.519, -8.908, -1.156], [0.0, -2.78, -1.156], [-4.557, -5.652, -0.616], [-3.038, -11.78, -0.616], [-1.519, -5.652, -0.616], [0.0, -11.78, -0.616], [-4.557, -9.376, 0.616], [-3.038, -3.248, 0.616], [-1.519, -9.376, 0.616], [0.0, -3.248, 0.616], [-4.557, -6.119, 1.156], [-3.038, -12.247, 1.156], [-1.519, -6.119, 1.156], [0.0, -12.247, 1.156], [-4.557, -0.985, 1.445], [-3.038, -7.113, 1.445], [-1.519, -0.985, 1.445], [0.0, -7.113, 1.445], [-4.557, -2.894, 1.775], [-3.038, -9.022, 1.775], [-1.519, -2.894, 1.775], [0.0, -9.022, 1.775], [-4.557, -4.785, 2.462], [-3.038, -10.913, 2.462], [-1.519, -4.785, 2.462], [0.0, -10.913, 2.462], [-4.557, -8.857, 3.178], [-3.038, -2.729, 3.178], [-1.519, -8.857, 3.178], [0.0, -2.729, 3.178], [-4.557, -10.747, 3.866], [-3.038, -4.619, 3.866], [-1.519, -10.747, 3.866], [0.0, -4.619, 3.866], [-4.557, -0.401, 4.196], [-3.038, -6.529, 4.196], [-1.519, -0.401, 4.196], [0.0, -6.529, 4.196], [-4.557, -7.522, 4.484], [-3.038, -1.394, 4.484], [-1.519, -7.522, 4.484], [0.0, -1.394, 4.484], [-4.556, -4.272, 5.022], [-3.036, -10.393, 5.035], [-1.523, -4.27, 5.028], [0.002, -10.394, 5.038], [-4.564, -8.006, 6.257], [-3.022, -1.838, 6.258], [-1.53, -8.017, 6.255], [0.006, -1.864, 6.248], [-4.568, -4.75, 6.782], [-1.527, -4.729, 6.798], [-3.025, -10.835, 6.818], [-6.066, -10.819, 6.831], [-0.013, -5.74, 7.092], [-1.505, -11.82, 7.128], [-4.547, -11.814, 7.124], [-3.044, -5.72, 7.151], [-4.542, -1.473, 7.39], [-1.504, -1.481, 7.412], [-3.048, -7.656, 7.416], [-0.016, -7.676, 7.424], [-4.522, -3.398, 8.064], [-1.536, -3.397, 8.109], [-3.059, -9.53, 8.17], [-0.007, -9.525, 8.184], [-6.035, -1.309, 8.752], [-3.036, -1.301, 8.809], [-1.551, -7.475, 8.798], [-4.561, -7.446, 8.796], [-5.951, -3.183, 9.457], [-2.994, -3.198, 9.506], [-4.568, -9.337, 9.601], [-1.646, -9.35, 9.662], [-0.003, -5.07, 9.806], [-1.486, -6.088, 10.018], [-4.579, -6.064, 10.027], [-1.567, -11.255, 10.002], [-4.644, -11.225, 10.037], [-3.017, -5.143, 10.078], [-3.106, -0.032, 10.187], [-0.057, -0.036, 10.146], [-1.422, -2.762, 10.57], [-4.453, -2.988, 10.649], [-0.061, -8.868, 10.717], [-3.133, -9.009, 10.838], [-0.06, -7.744, 11.528], [-1.246, -7.006, 11.634], [-0.095, -1.124, 11.623], [-4.964, -6.975, 11.637], [-0.856, -2.257, 11.756], [-3.298, -0.537, 11.904], [-3.12, -7.508, 12.808], [-4.248, -2.394, 12.818], [-0.774, -3.273, 13.044], [-3.647, -10.932, 13.219], [-0.631, -10.846, 13.61], [-5.883, -9.24, 13.829], [-1.432, -9.333, 13.92], [-6.001, -4.331, 13.928], [-1.528, -4.414, 13.906], [-5.94, -0.048, 14.081], [-1.417, -0.018, 14.151], [-4.6, -8.875, 14.875], [-2.878, -4.682, 14.758], [-4.625, -4.629, 14.79], [-2.729, -8.926, 14.947], [-4.578, -0.468, 14.944], [-2.795, -0.459, 14.972], [-3.662, -7.561, 15.618], [-3.719, -5.901, 15.639], [-3.697, -1.776, 15.742], [-0.737, -2.291, 15.848], [-3.717, -3.428, 15.672], [-3.708, -9.973, 15.92], [-0.557, -6.417, 15.808], [-3.704, -11.587, 15.949], [-0.399, -10.608, 16.151], [-2.794, -8.702, 16.684], [-2.814, -0.562, 16.723], [-2.821, -4.652, 16.531], [-4.546, -8.675, 16.7], [-4.596, -0.578, 16.705], [-4.588, -4.651, 16.577], [-1.518, -8.659, 17.743], [-1.554, -0.483, 17.813], [-1.56, -4.575, 17.625], [-5.808, -8.616, 17.798], [-5.846, -0.509, 17.785], [-5.842, -4.582, 17.681], [-0.69, -7.418, 18.612], [-0.626, -11.51, 18.699], [-0.677, -3.348, 18.548], [-3.732, -10.822, 18.663], [-3.744, -2.601, 18.575], [-3.718, -6.684, 18.578], [-0.626, -9.862, 18.697], [-0.664, -1.72, 18.643], [-0.7, -5.794, 18.55], [-5.88, -8.595, 19.563], [-5.805, -0.516, 19.528], [-5.903, -4.598, 19.454], [-1.588, -8.651, 19.48], [-1.517, -0.491, 19.564], [-1.615, -4.571, 19.369], [-4.624, -8.63, 20.643], [-4.538, -0.508, 20.586], [-4.64, -4.615, 20.535], [-2.878, -8.694, 20.519], [-2.759, -0.485, 20.65], [-2.887, -4.581, 20.414], [-3.646, -7.461, 21.486], [-3.692, -11.532, 21.491], [-3.735, -3.362, 21.371], [-0.481, -10.715, 21.453], [-0.614, -2.53, 21.292], [-0.845, -6.656, 21.341], [-3.743, -9.901, 21.458], [-3.674, -1.726, 21.465], [-3.654, -5.819, 21.39]]}}, {"contact_face": "(100)", "contact_strains_percent": [5.8, 4.9], "area_angstrom2": 74.5, "formula": "B74Ga64Gd16O104", "electron_barrier_eV": -0.09, "hole_barrier_eV": 4.27, "interface_energy_J_per_m2": -1.39, "rough_electron_barriers_at_the_semiconductors_upper_and_lower_faces_from_the_field_in_its_middle_eV": [-0.02, -0.15], "k_mesh": [4, 2, 1], "largest_force_eV_per_angstrom": 0.15, "relaxation_settled": true, "thickest_mixed_layer_angstrom": 0.4, "contact_atoms": 90, "contact_atoms_over_3.6_angstrom_from_the_semiconductors": 50, "structure_from_the_learned_potential": {"lattice_angstrom": [[-6.077, 0.0, 0.0], [0.0, -12.256, 0.0], [1.699, -4.754, 37.266]], "species": ["B", "B", "B", "B", "B", "B", "B", "B", "B", "B", "B", "B", "B", "B", "B", "B", "B", "B", "B", "B", "Gd", "Gd", "Gd", "Gd", "O", "B", "B", "O", "O", "O", "O", "O", "O", "O", "Ga", "O", "Ga", "O", "O", "Ga", "O", "Ga", "Ga", "Ga", "Ga", "Ga", "O", "O", "O", "O", "O", "O", "O", "O", "Ga", "Ga", "Ga", "Ga", "O", "O", "O", "O", "Ga", "Ga", "Ga", "Ga", "O", "O", "O", "O", "O", "O", "O", "O", "Ga", "Ga", "Ga", "Ga", "O", "O", "O", "O", "Ga", "Ga", "Ga", "Ga", "O", "O", "O", "O", "O", "O", "O", "O", "Ga", "Ga", "Ga", "Ga", "O", "O", "O", "O", "Ga", "Ga", "Ga", "Ga", "O", "O", "O", "O", "O", "O", "O", "O", "Ga", "Ga", "Ga", "Ga", "O", "O", "O", "O", "Ga", "Ga", "Ga", "Ga", "O", "O", "O", "O", "O", "O", "O", "O", "Ga", "Ga", "Ga", "Ga", "O", "O", "O", "O", "Ga", "Ga", "Ga", "Ga", "O", "O", "O", "O", "O", "O", "O", "O", "Ga", "Ga", "Ga", "Ga", "O", "O", "O", "O", "Ga", "Ga", "Ga", "Ga", "O", "O", "O", "O", "O", "O", "O", "O", "Ga", "Ga", "Ga", "Ga", "Ga", "Ga", "O", "O", "O", "O", "Ga", "Ga", "O", "O", "O", "O", "O", "O", "B", "O", "O", "Gd", "Gd", "Gd", "Gd", "B", "B", "B", "B", "B", "B", "B", "B", "B", "B", "B", "B", "B", "B", "B", "B", "B", "B", "B", "B", "B", "B", "B", "Gd", "Gd", "Gd", "Gd", "B", "B", "B", "B", "B", "B", "B", "B", "B", "B", "B", "B", "B", "B", "B", "B", "B", "B", "B", "B", "B", "B", "B", "B", "Gd", "Gd", "Gd", "Gd", "B", "B", "B", "B"], "cartesian_positions_angstrom": [[-0.825, -8.554, -14.801], [-5.692, -7.335, -14.817], [-2.64, -8.539, -14.768], [-2.667, -4.291, -14.758], [-5.704, -5.526, -14.737], [-3.834, -1.201, -14.71], [-0.846, -4.316, -14.716], [-3.864, -7.313, -14.753], [-3.901, -5.504, -14.721], [-2.619, -2.475, -14.708], [-5.661, -1.249, -14.706], [-0.809, -2.53, -14.676], [-3.858, -11.648, -14.62], [-5.698, -11.669, -14.624], [-0.852, -10.389, -14.588], [-2.64, -10.37, -14.59], [-4.85, -6.437, -13.485], [-1.702, -9.183, -13.428], [-4.75, -0.333, -13.402], [-1.783, -3.504, -13.407], [-4.794, -9.416, -13.362], [-4.668, -3.285, -13.134], [-2.037, -6.161, -12.8], [-1.591, -0.847, -12.677], [-1.634, -8.556, -12.13], [-5.15, -6.85, -11.855], [-4.672, -0.874, -11.739], [-3.456, -1.813, -11.686], [-5.844, -1.879, -11.627], [-4.741, -8.146, -11.545], [-5.882, -6.124, -10.941], [-2.89, -6.016, -10.8], [-1.584, -12.188, -10.723], [-4.637, -12.209, -10.656], [-1.587, -8.958, -10.293], [-4.525, -3.858, -10.162], [-3.005, -2.78, -10.127], [-0.073, -9.98, -10.029], [-3.105, -9.962, -10.026], [-6.047, -2.804, -10.006], [-1.486, -3.807, -10.005], [-4.631, -8.997, -9.87], [-3.06, -11.86, -9.531], [-4.447, -5.695, -9.548], [-0.097, -11.854, -9.527], [-1.521, -5.706, -9.482], [-1.463, -7.607, -8.988], [-3.049, -1.485, -8.817], [-4.518, -7.537, -8.792], [-0.018, -1.46, -8.777], [-6.06, -5.496, -8.252], [-4.566, -11.633, -8.16], [-3.013, -5.509, -8.157], [-1.544, -11.649, -8.132], [-6.063, -7.416, -7.428], [-4.57, -1.274, -7.402], [-1.53, -1.284, -7.381], [-3.042, -7.416, -7.381], [-4.568, -3.233, -7.255], [-6.049, -9.333, -7.233], [-3.04, -9.328, -7.215], [-1.516, -3.222, -7.196], [-1.507, -10.299, -6.822], [-0.002, -4.201, -6.817], [-4.546, -10.338, -6.799], [-3.043, -4.166, -6.795], [-4.564, -7.024, -6.276], [-3.054, -0.941, -6.276], [-1.504, -7.061, -6.315], [-0.003, -0.921, -6.267], [-4.555, -10.773, -5.051], [-3.041, -4.654, -5.057], [-1.517, -10.752, -5.067], [-0.0, -4.658, -5.067], [-4.557, -7.505, -4.484], [-3.038, -1.377, -4.484], [-1.519, -7.505, -4.484], [0.0, -1.377, -4.484], [-4.557, -2.371, -4.196], [-3.038, -8.498, -4.196], [-1.519, -2.371, -4.196], [0.0, -8.498, -4.196], [-4.557, -4.28, -3.866], [-3.038, -10.408, -3.866], [-1.519, -4.28, -3.866], [0.0, -10.408, -3.866], [-4.557, -6.171, -3.178], [-3.038, -0.043, -3.178], [-1.519, -6.171, -3.178], [0.0, -0.043, -3.178], [-4.557, -10.242, -2.462], [-3.038, -4.115, -2.462], [-1.519, -10.242, -2.462], [0.0, -4.115, -2.462], [-4.557, -12.133, -1.775], [-3.038, -6.005, -1.775], [-1.519, -12.133, -1.775], [0.0, -6.005, -1.775], [-4.557, -1.787, -1.445], [-3.038, -7.915, -1.445], [-1.519, -1.787, -1.445], [0.0, -7.915, -1.445], [-4.557, -8.908, -1.156], [-3.038, -2.78, -1.156], [-1.519, -8.908, -1.156], [0.0, -2.78, -1.156], [-4.557, -5.652, -0.616], [-3.038, -11.78, -0.616], [-1.519, -5.652, -0.616], [0.0, -11.78, -0.616], [-4.557, -9.376, 0.616], [-3.038, -3.248, 0.616], [-1.519, -9.376, 0.616], [0.0, -3.248, 0.616], [-4.557, -6.119, 1.156], [-3.038, -12.247, 1.156], [-1.519, -6.119, 1.156], [0.0, -12.247, 1.156], [-4.557, -0.985, 1.445], [-3.038, -7.113, 1.445], [-1.519, -0.985, 1.445], [0.0, -7.113, 1.445], [-4.557, -2.894, 1.775], [-3.038, -9.022, 1.775], [-1.519, -2.894, 1.775], [0.0, -9.022, 1.775], [-4.557, -4.785, 2.462], [-3.038, -10.913, 2.462], [-1.519, -4.785, 2.462], [0.0, -10.913, 2.462], [-4.557, -8.857, 3.178], [-3.038, -2.729, 3.178], [-1.519, -8.857, 3.178], [0.0, -2.729, 3.178], [-4.557, -10.747, 3.866], [-3.038, -4.619, 3.866], [-1.519, -10.747, 3.866], [0.0, -4.619, 3.866], [-4.557, -0.401, 4.196], [-3.038, -6.529, 4.196], [-1.519, -0.401, 4.196], [0.0, -6.529, 4.196], [-4.557, -7.522, 4.484], [-3.038, -1.394, 4.484], [-1.519, -7.522, 4.484], [0.0, -1.394, 4.484], [-4.56, -4.249, 5.059], [-3.038, -10.405, 5.067], [-1.516, -4.249, 5.058], [0.0, -10.4, 5.067], [-4.559, -8.007, 6.255], [-3.039, -1.817, 6.301], [-1.518, -8.007, 6.256], [-0.0, -1.831, 6.297], [-3.036, -10.877, 6.815], [-6.074, -10.845, 6.824], [-1.518, -4.679, 6.815], [-4.557, -4.679, 6.817], [-3.037, -5.686, 7.184], [-1.508, -11.826, 7.254], [-4.565, -11.825, 7.253], [-6.076, -5.673, 7.248], [-3.038, -7.629, 7.355], [-6.076, -7.636, 7.362], [-4.555, -1.493, 7.426], [-1.522, -1.493, 7.426], [-3.037, -9.553, 8.167], [0.0, -9.517, 8.171], [-1.54, -3.363, 8.172], [-4.535, -3.363, 8.175], [-4.55, -7.447, 8.744], [-1.523, -7.447, 8.743], [-6.074, -1.365, 8.884], [-3.035, -1.217, 8.946], [-3.034, -3.171, 9.495], [-1.53, -9.298, 9.53], [-4.544, -9.298, 9.53], [-6.071, -3.101, 9.753], [-1.508, -6.055, 9.908], [-4.559, -6.059, 9.911], [-3.034, -5.098, 9.984], [-6.07, -4.995, 10.109], [-4.658, -11.179, 10.141], [-1.421, -11.178, 10.142], [-3.039, -12.058, 10.157], [-6.078, -0.094, 10.156], [0.002, -8.856, 10.691], [-3.037, -8.974, 10.718], [-4.454, -2.874, 10.826], [-1.613, -2.88, 10.822], [-4.834, -6.894, 11.557], [-1.232, -6.888, 11.555], [-6.072, -7.808, 11.679], [-0.016, -0.847, 11.916], [-3.048, -0.075, 12.023], [-3.029, -2.341, 12.423], [-3.028, -8.005, 12.663], [0.004, -5.262, 12.886], [0.003, -11.179, 13.08], [-6.074, -1.596, 13.169], [-3.037, -11.568, 13.242], [-6.072, -8.188, 13.324], [-0.893, -2.87, 14.271], [-5.163, -2.855, 14.275], [-3.942, -4.124, 14.297], [-2.107, -4.142, 14.288], [-3.922, -10.294, 14.368], [-2.14, -10.302, 14.377], [-3.953, -5.968, 14.463], [-2.093, -5.961, 14.461], [-0.922, -9.052, 14.513], [-5.129, -9.047, 14.502], [-0.896, -7.221, 14.575], [-0.918, -1.058, 14.564], [-5.152, -7.222, 14.567], [-5.164, -1.047, 14.558], [-3.95, -12.099, 14.621], [-2.134, -12.109, 14.622], [-3.02, -4.962, 15.595], [0.018, -2.099, 15.606], [-3.038, -11.064, 15.667], [-6.049, -8.166, 15.744], [-2.738, -2.312, 16.414], [-5.856, -10.843, 16.657], [-2.956, -7.646, 16.505], [-5.701, -4.851, 16.45], [0.046, -2.05, 17.25], [-3.011, -11.004, 17.285], [0.05, -8.089, 17.346], [-2.987, -4.956, 17.259], [-0.855, -1.032, 18.44], [-3.889, -10.171, 18.539], [-0.858, -7.128, 18.511], [-3.891, -4.056, 18.508], [-5.135, -1.031, 18.461], [-2.074, -10.195, 18.526], [-5.129, -7.124, 18.522], [-2.075, -4.088, 18.513], [-0.866, -2.877, 18.496], [-3.909, -12.017, 18.456], [-0.869, -8.96, 18.55], [-3.919, -5.891, 18.492], [-5.099, -2.842, 18.506], [-2.082, -12.012, 18.444], [-5.095, -8.938, 18.57], [-2.077, -5.89, 18.495], [0.019, -1.973, 19.715], [-2.992, -11.133, 19.702], [0.034, -8.032, 19.742], [-3.006, -4.981, 19.725], [-2.822, -1.657, 20.293], [-5.867, -10.836, 20.472], [-2.789, -7.775, 20.436], [-5.801, -4.751, 20.494], [-0.038, -2.025, 21.365], [-3.059, -11.145, 21.314], [-0.014, -8.109, 21.351], [-3.054, -5.015, 21.368]]}, "structure_relaxed_in_r2scan": {"lattice_angstrom": [[-6.077, 0.0, 0.0], [0.0, -12.256, 0.0], [1.836, -4.822, 37.376]], "species": ["B", "B", "B", "B", "B", "B", "B", "B", "B", "B", "B", "B", "B", "B", "B", "B", "B", "B", "B", "B", "Gd", "Gd", "Gd", "Gd", "O", "B", "B", "O", "O", "O", "O", "O", "O", "O", "Ga", "O", "Ga", "O", "O", "Ga", "O", "Ga", "Ga", "Ga", "Ga", "Ga", "O", "O", "O", "O", "O", "O", "O", "O", "Ga", "Ga", "Ga", "Ga", "O", "O", "O", "O", "Ga", "Ga", "Ga", "Ga", "O", "O", "O", "O", "O", "O", "O", "O", "Ga", "Ga", "Ga", "Ga", "O", "O", "O", "O", "Ga", "Ga", "Ga", "Ga", "O", "O", "O", "O", "O", "O", "O", "O", "Ga", "Ga", "Ga", "Ga", "O", "O", "O", "O", "Ga", "Ga", "Ga", "Ga", "O", "O", "O", "O", "O", "O", "O", "O", "Ga", "Ga", "Ga", "Ga", "O", "O", "O", "O", "Ga", "Ga", "Ga", "Ga", "O", "O", "O", "O", "O", "O", "O", "O", "Ga", "Ga", "Ga", "Ga", "O", "O", "O", "O", "Ga", "Ga", "Ga", "Ga", "O", "O", "O", "O", "O", "O", "O", "O", "Ga", "Ga", "Ga", "Ga", "O", "O", "O", "O", "Ga", "Ga", "Ga", "Ga", "O", "O", "O", "O", "O", "O", "O", "O", "Ga", "Ga", "Ga", "Ga", "Ga", "Ga", "O", "O", "O", "O", "Ga", "Ga", "O", "O", "O", "O", "O", "O", "B", "O", "O", "Gd", "Gd", "Gd", "Gd", "B", "B", "B", "B", "B", "B", "B", "B", "B", "B", "B", "B", "B", "B", "B", "B", "B", "B", "B", "B", "B", "B", "B", "Gd", "Gd", "Gd", "Gd", "B", "B", "B", "B", "B", "B", "B", "B", "B", "B", "B", "B", "B", "B", "B", "B", "B", "B", "B", "B", "B", "B", "B", "B", "Gd", "Gd", "Gd", "Gd", "B", "B", "B", "B"], "cartesian_positions_angstrom": [[-0.928, -8.533, -14.807], [-5.803, -7.326, -14.816], [-2.733, -8.536, -14.732], [-2.751, -4.309, -14.733], [-5.808, -5.513, -14.747], [-3.928, -1.24, -14.73], [-0.927, -4.325, -14.754], [-3.959, -7.33, -14.751], [-3.964, -5.505, -14.724], [-2.734, -2.492, -14.725], [-5.751, -1.259, -14.735], [-0.882, -2.516, -14.735], [-3.923, -11.683, -14.646], [-5.784, -11.697, -14.654], [-0.943, -10.423, -14.628], [-2.708, -10.409, -14.596], [-4.947, -6.426, -13.489], [-1.765, -9.256, -13.428], [-4.832, -0.339, -13.431], [-1.807, -3.473, -13.436], [-4.914, -9.45, -13.337], [-4.839, -3.415, -13.131], [-1.925, -6.166, -12.939], [-1.681, -0.814, -12.796], [-1.586, -8.669, -12.117], [-5.184, -6.831, -11.87], [-4.73, -0.862, -11.757], [-3.521, -1.781, -11.669], [-5.907, -1.819, -11.596], [-4.703, -8.087, -11.514], [-5.878, -6.098, -10.894], [-2.88, -6.022, -10.748], [-1.624, -12.14, -10.692], [-4.673, -12.158, -10.657], [-1.604, -8.97, -10.286], [-4.551, -3.836, -10.081], [-3.028, -2.76, -10.168], [-0.079, -9.945, -9.939], [-3.125, -9.934, -9.941], [-6.071, -2.772, -10.026], [-1.507, -3.773, -9.926], [-4.641, -8.955, -9.889], [-3.099, -11.85, -9.553], [-4.399, -5.69, -9.582], [-0.135, -11.84, -9.557], [-1.492, -5.704, -9.528], [-1.471, -7.617, -8.94], [-3.063, -1.481, -8.793], [-4.526, -7.53, -8.751], [-0.025, -1.449, -8.745], [-6.077, -5.497, -8.216], [-4.565, -11.629, -8.124], [-3.006, -5.506, -8.122], [-1.548, -11.639, -8.097], [-6.063, -7.388, -7.432], [-4.575, -1.255, -7.41], [-1.539, -1.262, -7.394], [-3.03, -7.39, -7.394], [-4.573, -3.21, -7.167], [-6.046, -9.306, -7.14], [-3.033, -9.302, -7.126], [-1.522, -3.192, -7.105], [-1.502, -10.29, -6.819], [-0.012, -4.2, -6.824], [-4.54, -10.325, -6.799], [-3.046, -4.166, -6.8], [-4.557, -7.009, -6.248], [-3.058, -0.923, -6.25], [-1.501, -7.045, -6.282], [-0.007, -0.904, -6.242], [-4.554, -10.76, -5.025], [-3.041, -4.636, -5.03], [-1.517, -10.742, -5.038], [-0.001, -4.639, -5.041], [-4.557, -7.505, -4.484], [-3.038, -1.377, -4.484], [-1.519, -7.505, -4.484], [0.0, -1.377, -4.484], [-4.557, -2.371, -4.196], [-3.038, -8.498, -4.196], [-1.519, -2.371, -4.196], [0.0, -8.498, -4.196], [-4.557, -4.28, -3.866], [-3.038, -10.408, -3.866], [-1.519, -4.28, -3.866], [0.0, -10.408, -3.866], [-4.557, -6.171, -3.178], [-3.038, -0.043, -3.178], [-1.519, -6.171, -3.178], [0.0, -0.043, -3.178], [-4.557, -10.242, -2.462], [-3.038, -4.115, -2.462], [-1.519, -10.242, -2.462], [0.0, -4.115, -2.462], [-4.557, -12.133, -1.775], [-3.038, -6.005, -1.775], [-1.519, -12.133, -1.775], [0.0, -6.005, -1.775], [-4.557, -1.787, -1.445], [-3.038, -7.915, -1.445], [-1.519, -1.787, -1.445], [0.0, -7.915, -1.445], [-4.557, -8.908, -1.156], [-3.038, -2.78, -1.156], [-1.519, -8.908, -1.156], [0.0, -2.78, -1.156], [-4.557, -5.652, -0.616], [-3.038, -11.78, -0.616], [-1.519, -5.652, -0.616], [0.0, -11.78, -0.616], [-4.557, -9.376, 0.616], [-3.038, -3.248, 0.616], [-1.519, -9.376, 0.616], [0.0, -3.248, 0.616], [-4.557, -6.119, 1.156], [-3.038, -12.247, 1.156], [-1.519, -6.119, 1.156], [0.0, -12.247, 1.156], [-4.557, -0.985, 1.445], [-3.038, -7.113, 1.445], [-1.519, -0.985, 1.445], [0.0, -7.113, 1.445], [-4.557, -2.894, 1.775], [-3.038, -9.022, 1.775], [-1.519, -2.894, 1.775], [0.0, -9.022, 1.775], [-4.557, -4.785, 2.462], [-3.038, -10.913, 2.462], [-1.519, -4.785, 2.462], [0.0, -10.913, 2.462], [-4.557, -8.857, 3.178], [-3.038, -2.729, 3.178], [-1.519, -8.857, 3.178], [0.0, -2.729, 3.178], [-4.557, -10.747, 3.866], [-3.038, -4.619, 3.866], [-1.519, -10.747, 3.866], [0.0, -4.619, 3.866], [-4.557, -0.401, 4.196], [-3.038, -6.529, 4.196], [-1.519, -0.401, 4.196], [0.0, -6.529, 4.196], [-4.557, -7.522, 4.484], [-3.038, -1.394, 4.484], [-1.519, -7.522, 4.484], [0.0, -1.394, 4.484], [-4.558, -4.261, 5.028], [-3.038, -10.422, 5.037], [-1.518, -4.261, 5.028], [-0.0, -10.418, 5.045], [-4.56, -8.028, 6.23], [-3.038, -1.821, 6.273], [-1.516, -8.027, 6.23], [-0.0, -1.844, 6.272], [-3.038, -10.895, 6.809], [-6.077, -10.856, 6.833], [-1.523, -4.701, 6.811], [-4.554, -4.701, 6.811], [-3.038, -5.728, 7.103], [-1.508, -11.859, 7.171], [-4.568, -11.858, 7.172], [-6.076, -5.708, 7.14], [-3.038, -7.67, 7.371], [-6.076, -7.666, 7.376], [-4.554, -1.524, 7.438], [-1.523, -1.524, 7.438], [-3.04, -9.562, 8.116], [0.001, -9.533, 8.159], [-1.565, -3.379, 8.124], [-4.511, -3.38, 8.125], [-4.561, -7.453, 8.722], [-1.514, -7.452, 8.721], [-6.076, -1.379, 8.862], [-3.037, -1.216, 8.909], [-3.036, -3.192, 9.505], [-1.536, -9.307, 9.564], [-4.54, -9.307, 9.566], [-6.074, -3.108, 9.798], [-1.507, -6.079, 9.938], [-4.567, -6.08, 9.938], [-3.037, -5.124, 9.919], [-6.076, -5.009, 9.974], [-4.658, -11.214, 10.051], [-1.417, -11.214, 10.048], [-3.037, -12.063, 10.164], [-6.076, -0.126, 10.181], [0.0, -8.943, 10.746], [-3.038, -9.012, 10.683], [-4.453, -2.889, 10.787], [-1.618, -2.889, 10.786], [-4.851, -6.926, 11.532], [-1.225, -6.926, 11.532], [-6.076, -7.81, 11.716], [0.001, -0.827, 11.912], [-3.034, 0.006, 12.019], [-3.034, -2.335, 12.523], [-3.038, -7.971, 12.82], [0.001, -5.235, 12.969], [0.0, -10.899, 12.926], [-6.074, -1.558, 13.163], [-3.034, -11.485, 13.233], [-6.077, -8.155, 13.374], [-0.896, -2.828, 14.327], [-5.176, -2.828, 14.322], [-3.938, -4.093, 14.344], [-2.136, -4.093, 14.347], [-3.94, -10.264, 14.41], [-2.134, -10.263, 14.413], [-3.94, -5.942, 14.445], [-2.135, -5.942, 14.448], [-0.94, -9.019, 14.546], [-5.132, -9.016, 14.545], [-0.918, -7.165, 14.612], [-0.909, -1.014, 14.562], [-5.158, -7.162, 14.609], [-5.161, -1.015, 14.558], [-3.937, -12.077, 14.6], [-2.134, -12.075, 14.604], [-3.042, -4.969, 15.627], [0.008, -1.997, 15.639], [-3.04, -11.092, 15.688], [-6.075, -8.135, 15.794], [-3.077, -2.41, 16.406], [-6.072, -10.784, 16.532], [-3.062, -7.813, 16.471], [-6.09, -5.447, 16.559], [0.007, -2.06, 17.303], [-3.038, -11.086, 17.327], [0.004, -8.125, 17.405], [-3.042, -5.047, 17.303], [-0.899, -1.085, 18.526], [-3.94, -10.252, 18.584], [-0.915, -7.212, 18.599], [-3.94, -4.146, 18.571], [-5.183, -1.083, 18.536], [-2.121, -10.257, 18.574], [-5.156, -7.209, 18.604], [-2.132, -4.145, 18.559], [-0.91, -2.907, 18.54], [-3.943, -12.075, 18.507], [-0.912, -9.035, 18.609], [-3.942, -5.97, 18.564], [-5.166, -2.908, 18.553], [-2.132, -12.079, 18.497], [-5.151, -9.027, 18.612], [-2.131, -5.973, 18.555], [-0.017, -2.031, 19.791], [-3.022, -11.197, 19.762], [-0.001, -8.141, 19.81], [-3.026, -5.063, 19.789], [-3.058, -1.699, 20.448], [-6.123, -11.172, 20.814], [-3.037, -8.381, 20.719], [-6.09, -5.485, 20.799], [-0.014, -2.062, 21.461], [-3.019, -11.236, 21.391], [0.004, -8.193, 21.425], [-3.007, -5.122, 21.446]]}}], "notes_on_the_results": {"notes": ["in cell 1 one or more of the contact's atoms have at least four O neighbours, as in their oxide, which the mixed layer's thickness can miss; the barrier is that of this reacted interface", "in cells 1 and 2 the two interfaces together hold much more O than the semiconductor's formula gives, as the search could add and remove atoms; a real contact with less O to draw on could have another barrier", "in cell 2 the relaxation counts as settled only because its last two steps gained under 0.03 eV, so its energy could fall further", "at electron barriers under 0.31 eV the Fermi level is inside r²SCAN's own conduction band, whose electrons may hold the barrier up", "a negative interface energy may mean that the two crystals gain by reacting, or may come from where a free chemical potential was put in its range. The barrier is that of the arrangements found, and another search could give a different one", "the search could add or remove atoms at the chemical potentials given, as if from a reservoir, and the interface energy includes what that gained; had the two crystals been their only source, with pure elements left over, the same cells would give 1.12 J/m², or less if those elements reacted in turn", "the valence edge is the highest level on the k-mesh, without spin–orbit coupling, so the gap and the hole barrier may be a little over this method's converged values", "the bulk lattices, and any relaxation that isn't's, with its printed forces, are from older builds, which hold a lanthanide's 4f shell in the core by other PAW files: pslibrary's, with an added f projector"]}, "run_times": ["structure search with the learned potential PET-MAD, 2 runs (258 to 266 atoms): 1,822 to 1,887 s each on 16 vCPUs (AMD EPYC).", "r²SCAN relaxation, 2 runs (258 to 266 atoms): 4,986 to 5,312 s each on 16 vCPUs (Intel Xeon).", "r²SCAN relaxation of a contact's cell, 2 runs (258 to 266 atoms): 508 to 587 s each on 16 vCPUs (AMD EPYC, Intel Xeon).", "r²SCAN single point of a contact's cell, 2 runs (258 to 266 atoms): 118 to 213 s each on 32 vCPUs (Intel Xeon).", "r²SCAN single point of the bulk semiconductor in the DFT code (10 atoms): 6 s on 16 vCPUs (AMD EPYC).", "r²SCAN single points of the bulk references in the DFT code, 6 runs (2 to 12 atoms): 4 to 11 s each on 8 vCPUs (AMD EPYC, Intel Xeon)."]}